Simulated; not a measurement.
{"material": "amorphous Zn₇₉Ga₁₅W₆ oxide", "family": "amorphous oxide semiconductors", "design": {"base": "Zn", "second": "Ga", "second_percent": 15, "third": "W", "third_percent": 6, "fourth": null, "fourth_percent": 0}, "nominal_atomic_percent": {"Ga": 6.83, "O": 54.44, "W": 2.73, "Zn": 35.99}, "method": "One cell of this glass, which learned potentials quenched from the melt and DFT then relaxed. One cell's values scatter about the glass's. Springs kept the hot anions from pairing. So fast a quench leaves more disorder than a real glass has, and the composition may really crystallise or unmix. VASP then calculated the cells in r²SCAN+rVV10 at one k-point, without spin. A cell counts as relaxed if no force is over 0.15 eV/Å. A learned potential proposes how the ions follow a strain or a field, and directions in which it slides are pinned. That can leave one cell's modulus a fifth too high. The moduli are Voigt's averages, an upper bound. Neighbours are counted within 1.32 times the cation's usual distance to its three nearest anions, and their means are over the cations. The mean bond length averages each kind of bond's median. The formation energy is from the elements' crystals and molecules, whose runs had their own cutoff and k-meshes, with no correction. The electrons' responses are plain r²SCAN's. ε∞ is from our DFT code, by perturbation theory on a 3×3×3 mesh, with the cells as VASP had relaxed them. The ions' part of κ is VASP's, with Born charges from a finite field at one k-point. The spectrum is VASP's, of independent electrons on a 3×3×3 mesh, with the empty bands raised by HSE06's shift. Tauc's line is fitted where α is 30,000 to 200,000 per cm, and no gap is given where it ends well below the cells' lowest transitions. The index is at 633 nm, from our DFT code's ε∞, with that spectrum's dispersion.", "check_against_measurements": {"summary": "Against measurements on dense films and bulk glasses of oxides and oxynitrides, this method's mean error, and its root-mean-square error in a change, were: density 1% low and 5% (45 cases); Young's modulus 18% low and 21% (29 cases); index 1% high and 3% (34 cases); dielectric constant κ 3% low and 37% (76 cases); Tauc gap 13% low and 23% (31 cases, and 1 with no value). Over amorphous materials of all sorts, they were 1% high and 2% for 50 bond lengths, and 1% high and 13% for 53 coordination numbers. No formation energy or thermal conductivity was compared. Those cases had ε∞ from VASP's finite field at one k-point, so the index and κ with our DFT code's ε∞ haven't been compared with measurements.", "properties": {"density": {"bar": "met", "least_change_taken_as_resolved": "12%"}, "Young's modulus": {"bar": "missed, with an error in a change of 21% (23% among films), against a bar of 11% and 64% for predicting no change", "least_change_taken_as_resolved": "26%"}, "refractive index": {"bar": "missed, with an error in a change of 4.1% among films, against a bar of 3.5% and 19% for predicting no change", "least_change_taken_as_resolved": "7%"}, "dielectric constant κ": {"bar": "missed, with an error in a change of 37% (45% among films), against a bar of 15% and 90% for predicting no change", "least_change_taken_as_resolved": "57%"}, "mean bond length": {"bar": "missed, with an error in a change of 2.7% among films, against a bar of 2% and 22% for predicting no change", "least_change_taken_as_resolved": "4%"}, "mean coordination number": {"bar": "missed, with an error in a change of 13% (15% among films), against a bar of 10% and 69% for predicting no change", "least_change_taken_as_resolved": "17%"}}}, "atoms_in_the_cell": {"Ga": 8, "O": 54, "W": 2, "Zn": 36}, "density_g_per_cm3": 5.679, "youngs_modulus_gpa": 91.705, "mean_coordination": 4.326, "mean_bond_length_angstrom": 1.959, "formation_energy_ev_per_atom": -1.692, "static_dielectric_constant": 13.479, "refractive_index": 2.08, "bulk_modulus_gpa": 90.85, "shear_modulus_gpa": 34.43, "electronic_dielectric_constant": 4.107, "hse06_gap_between_levels_at_gamma_ev": 2.759, "failures": [], "structure_from_the_learned_potential": {"cubic_cell_side_angstrom": 10.747, "positions_angstrom": {"Ga": [[5.248, 0.286, 7.408], [4.47, 0.557, 4.126], [0.121, 4.2, 5.134], [9.24, 1.527, 5.18], [8.39, 6.376, 9.065], [3.856, 6.374, 9.951], [7.276, 7.444, 3.463], [5.57, 5.838, 7.672]], "O": [[4.813, 4.536, 1.408], [9.448, 0.871, 7.026], [4.291, 6.108, 6.322], [0.409, 0.798, 1.741], [5.622, 6.63, 3.758], [2.494, 5.259, 10.402], [6.755, 9.872, 7.66], [7.324, 6.562, 7.465], [4.782, 1.137, 5.841], [9.487, 10.504, 4.484], [9.516, 8.085, 6.338], [6.225, 1.799, 8.116], [2.187, 2.934, 2.122], [5.187, 5.045, 9.284], [0.076, 2.223, 4.494], [2.014, 3.847, 5.294], [7.558, 7.763, 9.953], [0.428, 3.391, 9.138], [10.407, 4.493, 3.374], [7.107, 8.666, 4.837], [9.983, 9.288, 0.576], [6.357, 2.628, 0.576], [4.635, 7.282, 0.655], [8.815, 6.482, 3.492], [1.856, 7.902, 0.374], [3.505, 10.519, 1.106], [8.272, 4.53, 9.022], [7.365, 3.843, 2.95], [2.605, 0.504, 4.089], [5.275, 1.572, 2.745], [3.662, 8.96, 5.727], [3.939, 10.442, 8.521], [4.692, 7.507, 8.653], [0.469, 5.989, 5.669], [8.158, 10.72, 2.074], [3.731, 2.397, 10.017], [6.303, 4.325, 6.475], [6.858, 8.183, 1.863], [1.336, 0.271, 9.676], [10.52, 6.294, 1.3], [0.689, 8.549, 3.53], [9.67, 3.569, 1.149], [1.691, 1.633, 7.246], [8.82, 1.31, 9.968], [10.24, 6.665, 9.049], [6.084, 10.268, 10.673], [4.71, 3.762, 3.854], [2.038, 6.545, 7.907], [7.443, 1.515, 4.903], [9.564, 3.542, 6.309], [7.871, 5.596, 1.026], [2.651, 6.088, 3.144], [5.26, 9.826, 3.444], [1.173, 9.282, 6.702]], "W": [[5.826, 3.271, 2.319], [9.32, 5.193, 2.01]], "Zn": [[7.643, 8.365, 6.663], [2.344, 0.942, 2.132], [10.398, 0.373, 10.689], [0.017, 7.738, 10.559], [10.264, 7.341, 4.605], [8.105, 9.14, 0.767], [0.339, 7.37, 7.274], [6.462, 6.74, 0.524], [1.983, 9.342, 4.811], [5.075, 8.325, 4.712], [10.624, 2.362, 7.553], [2.061, 10.527, 7.848], [7.935, 0.76, 8.282], [6.245, 2.464, 6.041], [3.075, 3.716, 0.596], [2.755, 4.194, 3.497], [6.001, 8.873, 9.247], [8.127, 4.502, 7.063], [10.138, 9.917, 6.228], [10.173, 10.122, 2.678], [5.576, 3.152, 9.487], [7.413, 1.0, 0.648], [9.327, 3.247, 9.996], [3.38, 7.883, 7.247], [1.532, 7.305, 2.204], [5.349, 5.153, 4.973], [7.408, 10.501, 3.874], [4.419, 0.592, 10.296], [4.305, 6.32, 2.298], [1.033, 5.274, 9.151], [2.401, 5.526, 6.222], [5.181, 9.41, 1.542], [2.015, 2.145, 9.182], [0.184, 2.598, 2.478], [2.141, 9.683, 0.045], [1.919, 1.845, 5.354]]}}, "structure_relaxed_by_dft": {"cubic_cell_side_angstrom": 10.66, "positions_angstrom": {"Ga": [[5.153, 0.254, 7.321], [4.468, 0.545, 4.019], [0.163, 4.155, 5.08], [9.185, 1.559, 5.128], [8.24, 6.221, 9.029], [3.249, 6.849, 9.985], [7.208, 7.371, 3.401], [5.439, 5.824, 7.783]], "O": [[4.938, 4.614, 1.446], [9.363, 0.851, 6.968], [4.204, 6.071, 6.388], [0.444, 0.781, 1.683], [5.571, 6.576, 3.837], [2.457, 5.233, 10.335], [6.66, 9.754, 7.567], [7.217, 6.459, 7.39], [4.709, 1.123, 5.754], [9.451, 10.442, 4.431], [9.429, 8.002, 6.302], [6.162, 1.744, 8.043], [2.254, 2.96, 2.067], [5.488, 5.058, 9.433], [0.139, 2.213, 4.433], [2.067, 3.841, 5.289], [7.431, 7.661, 9.843], [0.428, 3.3, 9.098], [10.405, 4.505, 3.323], [7.098, 8.607, 4.781], [9.914, 9.186, 0.549], [6.428, 2.653, 0.616], [4.465, 7.347, 0.702], [8.773, 6.433, 3.442], [1.841, 7.86, 0.187], [3.473, 10.429, 1.083], [8.21, 4.374, 8.895], [7.466, 3.923, 2.94], [2.596, 0.502, 4.014], [5.305, 1.586, 2.686], [3.663, 8.971, 5.69], [3.859, 10.34, 8.47], [4.539, 7.48, 8.675], [0.487, 5.938, 5.705], [8.105, 10.5, 2.042], [3.797, 2.433, 9.911], [6.152, 4.237, 6.521], [6.741, 7.915, 1.757], [1.258, 0.312, 9.537], [10.484, 6.245, 1.256], [0.698, 8.465, 3.449], [9.622, 3.515, 1.147], [1.704, 1.647, 7.176], [8.689, 1.246, 9.882], [10.094, 6.514, 8.969], [6.029, 10.196, 10.577], [4.761, 3.729, 3.846], [2.006, 6.61, 8.027], [7.382, 1.532, 4.804], [9.465, 3.49, 6.207], [7.87, 5.565, 0.877], [2.629, 6.06, 3.129], [5.231, 9.706, 3.353], [1.175, 9.175, 6.612]], "W": [[5.905, 3.301, 2.337], [9.233, 5.153, 1.976]], "Zn": [[7.554, 8.243, 6.621], [2.371, 0.993, 2.081], [10.265, 0.381, 10.585], [10.587, 7.641, 10.416], [10.2, 7.279, 4.581], [8.025, 8.891, 0.749], [0.298, 7.306, 7.277], [6.149, 6.342, 0.27], [1.982, 9.281, 4.722], [5.078, 8.298, 4.713], [10.533, 2.326, 7.507], [2.008, 10.449, 7.755], [7.843, 0.691, 8.201], [6.164, 2.428, 5.965], [3.233, 3.779, 0.577], [2.787, 4.173, 3.483], [5.924, 8.793, 9.188], [8.009, 4.451, 6.946], [10.046, 9.829, 6.168], [10.11, 10.027, 2.627], [5.723, 3.155, 9.392], [7.327, 0.919, 0.683], [9.221, 3.156, 9.943], [3.324, 7.898, 7.187], [1.441, 7.154, 2.144], [5.284, 5.124, 5.045], [7.375, 10.407, 3.849], [4.412, 0.622, 10.22], [4.307, 6.376, 2.354], [0.936, 5.162, 9.171], [2.355, 5.505, 6.291], [5.11, 9.202, 1.466], [2.075, 2.152, 9.102], [0.246, 2.597, 2.429], [2.044, 9.722, 0.062], [1.991, 1.84, 5.301]]}}, "run_times": ["r²SCAN response to a field in our DFT code, 4 runs (97 to 100 atoms): 26 to 29 s each on one H100."]}